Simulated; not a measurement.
{"formula": "C14H16CuN6S2", "space_group": "Cmc2_1", "property": "surface energy and band edges", "of": {"face": "(0 0 1)", "terminations": ["2 H (out of H2N), with 2 H (out of C2H2) at 0.38 Å, 2 H at 0.70 Å, H2S at 0.79 Å, 2 C at 0.88 Å, half a plane of H at 0.98 Å and 2 C at 1.30 Å beneath it as cut", "2 H, with half a plane of H at 0.20 Å, 2 C (out of C2H2) at 0.87 Å, 2 C at 0.99 Å, N (out of H2N) at 1.18 Å and CuCH2 at 1.62 Å beneath it as cut"]}, "method": {"name": "r²SCAN+rVV10 on a slab", "program": "dft"}, "notes": ["The cut isn't flat, but goes round some atoms.", "The slab's two sides differ, so its energy and stress are their means, and any pair of numbers is in the order of the terminations.", "The slab is bare and stoichiometric. A learned potential (PET-OMat) chose its cut.", "The remaining notes are on the crystal's structure and ground state.", "Without a U, the gap in r²SCAN+rVV10 of a compound with moments on an open d shell can be several times too narrow.", "r²SCAN+rVV10 can choose the wrong magnetic order, or give one to a crystal that really has none."], "caution": "Some of these results are doubtful; see the notes after them.", "values": {"mean_surface_energy_J_per_m2": null, "ionisation_energy_eV": null, "electron_affinity_eV": null}, "structure": {"cell": {"a": 17.821, "b": 14.154, "c": 6.515}, "sites": [["Cu", "4a", 0, 0.1286, 0.0018], ["C", "4a", 0, 0.0816, 0.4944], ["C", "4a", 0, 0.3297, 0.8147], ["C", "8b", 0.12, 0.3597, 0.2045], ["C", "8b", 0.1449, 0.1603, 0.8036], ["C", "8b", 0.157, 0.0864, 0.1169], ["C", "8b", 0.2211, 0.1578, 0.7696], ["C", "8b", 0.2337, 0.083, 0.0989], ["C", "8b", 0.2314, 0.3826, 0.419], ["N", "4a", 0, -0.006, 0.0701], ["N", "4a", 0, 0.258, 0.9049], ["N", "8b", 0.1121, 0.1244, 0.9722], ["N", "8b", 0.1571, 0.3905, 0.3899], ["H", "8b", 0.0605, 0.3737, 0.2212], ["H", "8b", 0.1078, 0.1917, 0.6909], ["H", "8b", 0.1275, 0.2842, 0.1771], ["H", "8b", 0.1238, 0.413, 0.5064], ["H", "8b", 0.1289, 0.0577, 0.2508], ["H", "8b", 0.1404, 0.3988, 0.0702], ["H", "8b", 0.2329, 0.4482, 0.7204], ["H", "8b", 0.2432, 0.1868, 0.6283], ["S", "4a", 0, 0.186, 0.3944], ["S", "4a", 0, 0.4294, 0.6918]], "relaxed_in": "r²SCAN+rVV10", "starting_structure": "a measured one from the Crystallography Open Database", "slab": {"atoms": 234, "thickness_A": 19.5, "surface_cell": {"a": 11.38, "b": 11.38, "gamma": 103.1}}}, "ground_state": {"method": "r²SCAN+rVV10", "program": "dft", "energy_above_hull_meV_per_atom": 197, "magnetic_order": "ferromagnetic", "kind_of_order_is_decided_in_this_method": false}, "notes_on_the_results": {"notes": ["As cut, the slab has an electric field inside, from a polar cut or from charge that passes between its sides, and it wasn't relaxed. Another termination of this face needn't have one. Such a field tilts a slab's levels, and makes its energy depend on its thickness. So its figures are unreliable, and none is given as a value.", "The cut breaks 0.8 Cu–S (2.68 Å) bonds per nm², besides 1.6 H···S (2.53 Å) hydrogen bonds, for the two new faces together.", "The remaining notes are on the crystal's structure and ground state.", "The magnetic order is undecided, since the lowest states are too close to rank with confidence."], "on_the_method": {"known_error": "None applies, since it gives no value."}}, "run_times": {"this_property": ["The learned potential PET-OMat, first guess at the structure, which DFT may not use (78 atoms): 51 s on 4 vCPUs (AMD EPYC).", "The learned potential PET-OMat, screening and relaxations of candidate slabs, 7 runs: from 12 s (at most 96 atoms) to 14 min (at most 200 atoms, 1 face) on 16 vCPUs, summing to 41 min.", "r²SCAN+rVV10 single point, 16 runs (spin-polarised): from 24 s (78 atoms, 4 k-points, cell with vacuum) to 9.4 min (234 atoms, 10 k-points, cell with vacuum) on 16 vCPUs, summing to 27 min.", "r²SCAN+rVV10 relaxation in a fixed cell, 6 runs (spin-polarised, cell with vacuum): from 1.7 min (78 atoms, 6 k-points, 12 steps) to 14 min (234 atoms, 8 k-points, 18 steps) on 16 vCPUs, summing to 28 min.", "r²SCAN+rVV10 single point with band energies, 4 runs (spin-polarised): from 18 s (78 atoms, 12 k-points, bands at 1 k-point) to 8.4 min (234 atoms, 10 k-points, bands at 14 k-points, cell with vacuum) on 16 vCPUs, summing to 19 min.", "HSE06 single point with band energies (78 atoms, 12 k-points, bands at 1 k-point, spin-polarised): 68 s on 32 vCPUs (AMD EPYC).", "HSE06 single point, 3 runs (spin-polarised, cell with vacuum): from 2.5 min (78 atoms, 4 k-points) to 7.6 min (156 atoms, 3 k-points) on 16 vCPUs (AMD EPYC), summing to 13 min.", "Together these used 35 vCPU-hours.", "These runs were for 5 cuts of its faces together."]}}